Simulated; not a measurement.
{"formula": "KPbIF2", "space_group": "Cmcm", "property": "effective masses", "method": {"name": "r²SCAN without spin–orbit coupling or phonons, as the bare bands' conductivity masses, averaged over each edge's carriers at 300 K", "program": "The DFT code and BoltzTraP2 26.3.1", "known_error": "Without spin–orbit coupling, masses in compounds of Tl, Pb, Bi, Po or At can be far off, and in our tests on two lead chalcogenides were about four times the measured ones or more."}, "notes": ["A carrier's mass is the harmonic mean over directions.", "The distance to the next band is the least at one k-point, among the states within 0.1 eV of the edge.", "Spin–orbit coupling on its heavy atoms can change the masses markedly.", "Spin–orbit coupling splits a degenerate valence top, and can make the holes' density-of-states mass lighter.", "Values are capped at 50 mₑ. A heavier mass is only rough, and the interpolation's noise can make it far too light.", "Coordinates of k are in the reciprocal axes of the conventional cell.", "The remaining notes are on the crystal's structure and ground state.", "Without spin–orbit coupling, the gap in r²SCAN of a halide of Tl or Pb is typically about 10% too narrow.", "With spin–orbit coupling a gap in r²SCAN is usually too narrow, so it needn't be nearer the real one than the gap without."], "structure": {"cell": {"a": 6.23, "b": 13.409, "c": 5.973}, "sites": [["K", "4c", 0, 0.0965, 0.25], ["Pb", "4c", 0, 0.4055, 0.25], ["I", "4c", 0, 0.7571, 0.25], ["F", "8e", 0.2827, 0, 0]], "relaxed_in": "r²SCAN", "starting_structure": "a calculated one from the Open Quantum Materials Database"}, "values": {"electron_mass_mₑ": 0.81, "electron_masses_by_direction_mₑ": {"along c": 0.5, "along a": 0.84, "along b": 2.0}, "electron_density_of_states_mass_mₑ": 0.94, "effective_density_of_conduction_states_at_300_K_per_cm3": 2.3e+19, "conduction_bottom_at": "zone-boundary point k = (0, 1, 0)", "distance_to_the_next_conduction_band_eV": 0.56, "hole_mass_mₑ": 1.1, "hole_masses_by_direction_mₑ": {"along a": 0.64, "along c": 0.86, "along b": "over 50"}, "hole_density_of_states_mass_mₑ": 6.1, "effective_density_of_valence_states_at_300_K_per_cm3": 3.8e+20, "valence_top_at": "zone-boundary point k = (0.5, 0.5, 0.5)", "distance_to_the_next_valence_band_eV": 0.0}, "ground_state": {"method": "r²SCAN", "program": "dft", "energy_above_hull_meV_per_atom": 0, "magnetic_order": "none"}, "notes_on_the_results": {"notes": ["Holes, whose edge lies at the zone-boundary point k = (0.5, 0.5, 0.5): 0.64 mₑ along a, 0.86 along c and over 130 along b, with a harmonic mean of 1.09. Their density-of-states mass, with all bands and valleys, is 6.12 mₑ. Two bands meet at the edge, to within 5 meV."]}, "run_times": {"this_property": ["r²SCAN single point with band energies, 2 runs (10 atoms, 36 k-points): 9 s (bands at 1 k-point) and 20 s (bands at 42 k-points) on 4 vCPUs (Intel Xeon).", "r²SCAN single point with band energies, 5 runs (10 atoms, 36 k-points): from 8 s (bands at 260 k-points) to 21 s (bands at 320 k-points) on 16 vCPUs (Intel Xeon), summing to 72 s.", "BoltzTraP2, band interpolation and Boltzmann transport (10 atoms, 5 bands, 778 irreducible k-points): 15 s on 4 vCPUs (AMD EPYC).", "Together these used 22 vCPU-minutes."]}}